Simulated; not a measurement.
{"formula": "ScOF", "space_group": "P2_1/c", "property": "Seebeck coefficient against doping and temperature", "of": {"carriers": "holes"}, "method": {"name": "Boltzmann equation at a constant relaxation time, on HSE06's bands with spin–orbit coupling, as our own script fitted them to its levels and r²SCAN's", "program": "The DFT code and BoltzTraP2 26.3.1", "known_error": "In our only tests with gaps over 1 eV in r²SCAN, on three oxides and TiCoSb, whose gaps reach 2.2 eV, it fell short of all 14 measured coefficients, typically by a third."}, "notes": ["BoltzTraP2 interpolated the bands from 385 k-points that symmetry leaves distinct, and misses further points near the edges by about 1 meV.", "Each mass is that of one parabolic band with as many holes and the same conductivity or Seebeck coefficient.", "While one sign of carrier conducts, the coefficient depends on how the relaxation time changes with energy, and not on its length. The second set of values has scattering in proportion to the density of states, which in doped crystals missed measurements by more, nearly always falling short, and sometimes had the wrong sign.", "Doping only moves the Fermi level in the static crystal's bands, which is crude at 10²¹ per cm³. Phonon drag and polarons are left out, and whether the crystal can be so doped or so heated isn't calculated.", "The remaining notes are on the crystal's structure and ground state.", "The gap in r²SCAN is typically 20 to 30% too narrow, by our tests."], "caution": "Some of these results are doubtful; see the notes after them.", "structure": {"cell": {"a": 5.267, "b": 4.924, "c": 5.694, "beta": 91.53}, "sites": [["Sc", "4e", 0.2168, 0.0095, 0.3249], ["O", "4e", 0.0784, 0.2278, 0.5948], ["F", "4e", 0.4266, 0.7225, 0.1176]], "relaxed_in": "r²SCAN", "starting_structure": "a calculated one from the Materials Project"}, "values": {"net_doping_per_cm3": [1e+18, 1e+19, 1e+20, 1e+21], "seebeck_coefficient_microvolt_per_K": {"300 K": [754, 555, 358, 166], "600 K": [823, 624, 426, 230], "900 K": [852, 654, 455, 257]}, "seebeck_coefficient_with_scattering_by_density_of_states_microvolt_per_K": {"300 K": [717, 519, 323, 142], "600 K": [806, 608, 410, 219], "900 K": [848, 650, 451, 255]}, "seebeck_coefficient_by_axis_microvolt_per_K": {"best conducting": {"300 K": [764, 566, 368, 177], "600 K": [833, 635, 436, 239], "900 K": [859, 661, 462, 263]}, "second": {"300 K": [718, 519, 321, 123], "600 K": [771, 573, 374, 176], "900 K": [809, 610, 412, 215]}, "third": {"300 K": [786, 588, 389, 189], "600 K": [826, 628, 429, 227], "900 K": [850, 651, 453, 253]}}, "conductivity_over_relaxation_time_1e18_per_ohm_m_s": {"300 K": [0.01, 0.1, 1.0, 9.7], "600 K": [0.0089, 0.089, 0.89, 8.6], "900 K": [0.008, 0.08, 0.8, 7.8]}, "conductivity_over_relaxation_time_by_axis_1e18_per_ohm_m_s": {"best conducting": {"300 K": [0.023, 0.23, 2.3, 22], "600 K": [0.022, 0.22, 2.2, 21], "900 K": [0.02, 0.2, 2.0, 20]}, "second": {"300 K": [0.0072, 0.072, 0.71, 5.9], "600 K": [0.0044, 0.044, 0.43, 3.8], "900 K": [0.0031, 0.031, 0.31, 2.8]}, "third": {"300 K": [0.00069, 0.0069, 0.07, 0.75], "600 K": [0.0007, 0.007, 0.07, 0.69], "900 K": [0.00063, 0.0063, 0.062, 0.61]}}, "fermi_level_below_the_valence_band_top_eV": {"300 K": [-0.17, -0.11, -0.05, 0.03], "600 K": [-0.38, -0.27, -0.15, -0.02], "900 K": [-0.62, -0.44, -0.26, -0.07]}, "conductivity_mass_in_electron_masses": {"300 K": [2.8, 2.8, 2.8, 2.9], "600 K": [3.2, 3.2, 3.2, 3.3], "900 K": [3.5, 3.5, 3.5, 3.6]}, "seebeck_mass_in_electron_masses": {"300 K": [7.5, 7.5, 7.5, 7.1], "600 K": [6.4, 6.4, 6.4, 6.2], "900 K": [5.4, 5.4, 5.3, 5.2]}, "highest_power_factor_over_relaxation_time_1e10_W_per_m_K2_s": {"300 K": 27, "600 K": 46, "900 K": 52}, "doping_at_that_power_factor_per_cm3": {"300 K": 1e+21, "600 K": 1e+21, "900 K": 1e+21}, "seebeck_coefficient_at_that_power_factor_microvolt_per_K": {"300 K": 166, "600 K": 230, "900 K": 257}, "gap_of_these_bands_eV": 6.54}, "ground_state": {"method": "r²SCAN", "program": "dft", "energy_above_hull_meV_per_atom": 70, "magnetic_order": "none"}, "notes_on_the_results": {"notes": ["The bands are r²SCAN's, corrected by a fit to HSE06's own levels at 46 k-points. Near the edges the fit misses a point that is left out of it by about 3 meV, on average.", "The bands have a gap of 6.54 eV, against a gap of 5.20 eV in r²SCAN with spin–orbit coupling.", "Within 0.3 eV of their top, the valence bands have maxima at a point near k = (0.03, 0.29, 0) (2 valleys). Here k is in the reciprocal axes of the conventional cell. Valleys with a barrier of under 15 meV between them count as one.", "The values without an axis are for grains of all orientations side by side. In so low a symmetry the axes are the conductivity's principal ones, which are found anew at each doping and temperature. It can conduct under 5% as well along the third as it does at best, so the coefficient there is of little use.", "The highest power factor is sought among the dopings of 10¹⁷ to 10²¹ per cm³ that give the coefficient the carriers' own sign, and leave the Fermi level within 0.5 eV of the gap. At 300, 600 and 900 K it is still rising at one of those limits.", "The remaining notes are on the crystal's structure and ground state.", "The crystal lies 70 meV per atom above another structure of this formula, one from the Materials Project in space group P2_1/c too but with its atoms arranged differently."]}, "run_times": {"this_property": ["r²SCAN+SOC single point with band energies, 7 runs (12 atoms, 72 k-points): from 8 s (bands at 15 k-points) to 21 s (bands at 95 k-points) on 16 vCPUs (AMD EPYC), summing to 99 s.", "Gaussian-process model of a hybrid's correction to the bands, 3 runs: 3 to 4 s each on 4 vCPUs, summing to 10 s.", "HSE06+SOC single point with band energies, 2 runs (12 atoms, 36 k-points, light settings): 59 s (bands at 13 k-points) and 72 s (bands at 18 k-points) on 16 vCPUs (AMD EPYC).", "BoltzTraP2, band interpolation and Boltzmann transport (12 atoms, 14 bands, 385 irreducible k-points): 9 s on 4 vCPUs (AMD EPYC).", "BoltzTraP2, band interpolation and search for valleys (12 atoms, 14 bands, 385 irreducible k-points): 5 s on 4 vCPUs (AMD EPYC).", "Together these used 63 vCPU-minutes."]}}